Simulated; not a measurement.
{"guest": "Ta", "face": "IrAl(110)", "about": "Ta in place of Al, from the face inwards. That bears on whether it gathers at the face of a growing film of IrAl, or is buried in it. The face was cut from the crystal with a = 3.01 Å, with Al and Ir outermost.", "method": "Plane-wave PAW DFT in VASP 6.6.1, with its usual datasets at 450 eV. rev-vdW-DF2 made the structures, from the proposals of the learned potential PET-MAD. RPBE, BEEF-vdW and r²SCAN+rVV10 are single points on those, with all lengths scaled to each one's own lattice. The face is an ideal one, in a small cell with no other defect, and energies are electronic unless they say otherwise. The slab is Al24Ir24, 10.8 Å thick with its lowest 16 atoms held, in a cell of 0.51 nm² by 24.1 Å. Its k-mesh is 3×3 for structures and 5×5 for energies, which are extrapolated from a Gaussian smearing of 0.2 eV, and have a dipole correction. The slab's runs have no spin, and each state was tested for a magnet from one start in rev-vdW-DF2. Against rev-vdW-DF2's, lengths are +0.8% in RPBE, +0.5% in BEEF-vdW, -0.5% in r²SCAN+rVV10. The guest is counted from solid Ta, and the atom that it replaces from solid Al, which needn't be in equilibrium with this compound.", "search": "One Al atom was replaced in each of 3 of its planes. At each site, PET-MAD relaxed 32 starts up to 1.5 Å off the site, and DFT the lowest one or two that stayed within 2.4 Å of it and left the other atoms on theirs. Any structure in which whole planes of the film had slid was set aside, even if lower, since these values are for the unfaulted film. The guest may be lower between the atoms, on top of the face, or where a neighbour has filled the site, none of which is sought here, and nor is any barrier.", "known_errors": ["Our check against measurements, mostly quoted ones, had only lone atoms in pure metals, with no halogen and only two on a lattice site. It added the interstitials' zero-point energies. For the deepest H's energy against the enthalpy of solution in the bulk, in 14 cases (H), rev-vdW-DF2 was off by a mean 0.11 eV (24% of their mean size), and by 21% in the changes between them, which met our mark. The first figure is 42% in RPBE, 52% in BEEF-vdW and 23% in r²SCAN+rVV10. For the face's state against the deepest, beside the enthalpy of segregation, in 15 cases (C, S, Si and H), rev-vdW-DF2 was off by a mean 0.29 eV (23% of their mean size), and by 56% in the changes between them, which missed our mark. The first figure is 25% in RPBE, 25% in BEEF-vdW and 30% in r²SCAN+rVV10. Those on a lattice site were off by 0.70 eV (50%) and 0.75 eV (79%), against measurements that we had marked beforehand as weak.", "In random samples, the differences between a case's states and tops moved by a mean 0.01 eV (1% of their mean size) and at most 0.10 eV, in 174 cases, with two more k-points each way in rev-vdW-DF2. Lone atoms' formation energies then moved by a mean 0.01 eV (1% of their mean size) and at most 0.14 eV, in 171 cases. The Bader charges' grid wasn't tested.", "Our DFT code, a second code with its own datasets, differed on the energies between states and tops by a mean 0.02 eV (1% of their mean size) and at most 0.14 eV, in 122 cases, and in r²SCAN+rVV10 by a mean 0.02 eV (1% of their mean size) and at most 0.15 eV, in 122 cases. It didn't repeat the formation energies.", "On lattice sites, a larger slab moved those differences in rev-vdW-DF2 by a mean 0.11 eV (13% of their mean size) and at most 0.53 eV, in 18 cases, and the formation energies by a mean 0.09 eV (5% of their mean size) and at most 0.59 eV, in 20 cases.", "Between the atoms, a larger slab moved those differences in rev-vdW-DF2 by a mean 0.08 eV (4% of their mean size) and at most 0.37 eV, in 9 cases, and the formation energies by a mean 0.05 eV (4% of their mean size) and at most 0.20 eV, in 9 cases.", "With three times the starts, on the same potential, 1 of 119 states and 1 of 15 tops were new or over 0.05 eV lower."], "sites": [{"site_under_the_outermost_atoms_Å": 0.0, "the_guest_lies": "in the site", "formation_energy_eV": {"rev-vdW-DF2": 0.81, "RPBE": 0.69, "BEEF-vdW": 0.83, "r²SCAN+rVV10": 0.77, "range": "0.14 eV, 18% of their mean size", "signs": "agree"}, "energy_over_that_at_4.4_Å_eV": {"rev-vdW-DF2": -0.49, "RPBE": -0.53, "BEEF-vdW": -0.49, "r²SCAN+rVV10": -0.71, "range": "0.22 eV, 40% of their mean size", "signs": "agree"}, "in_rev-vdW-DF2": {"move_off_the_site_Å": 0.06, "height_over_the_clean_face's_outermost_atoms_Å": -0.06, "nearest_neighbours_Å": {"Ir": [2.65, 2.65, 2.65, 2.65, 2.69, 2.69], "Al": [2.99, 2.99, 3.06, 3.06]}, "bader_charge_e": 1.38, "largest_move_of_a_film_atom_Å": 0.16, "it_and_its_neighbours_Å": "Ta 0.00 0.00 -0.06; Ir -2.50 -0.86 -0.23; Ir -0.03 2.64 -0.23; Ir 2.50 0.86 -0.23; Ir 0.03 -2.64 -0.23; Ir 1.22 -0.87 -2.29; Ir -1.22 0.87 -2.29; Al -2.44 1.72 0.16; Al 2.44 -1.72 0.16; Al 1.25 1.76 -2.23; Al -1.25 -1.76 -2.23"}}, {"site_under_the_outermost_atoms_Å": 2.2, "the_guest_lies": "in the site", "formation_energy_eV": {"rev-vdW-DF2": 0.66, "RPBE": 0.59, "BEEF-vdW": 0.7, "r²SCAN+rVV10": 0.75, "range": "0.16 eV, 24% of their mean size", "signs": "agree"}, "energy_over_that_at_4.4_Å_eV": {"rev-vdW-DF2": -0.64, "RPBE": -0.63, "BEEF-vdW": -0.63, "r²SCAN+rVV10": -0.73, "range": "0.10 eV, 15% of their mean size", "signs": "agree"}, "in_rev-vdW-DF2": {"move_off_the_site_Å": 0.13, "height_over_the_clean_face's_outermost_atoms_Å": -2.12, "nearest_neighbours_Å": {"Ir": [2.53, 2.53, 2.64, 2.64, 2.64, 2.64, 2.76, 2.76], "Al": [2.98, 2.98]}, "bader_charge_e": 1.54, "largest_move_of_a_film_atom_Å": 0.15, "it_and_its_neighbours_Å": "Ta 0.00 0.00 -2.12; Ir -1.26 0.89 -0.11; Ir 1.26 -0.89 -0.11; Ir 0.00 -2.63 -2.31; Ir 2.48 0.88 -2.31; Ir 0.00 2.63 -2.31; Ir -2.48 -0.88 -2.31; Ir 1.24 -0.87 -4.43; Ir -1.24 0.87 -4.43; Al -2.44 1.72 -2.20; Al 2.44 -1.72 -2.20"}}, {"site_under_the_outermost_atoms_Å": 4.4, "the_guest_lies": "in the site", "formation_energy_eV": {"rev-vdW-DF2": 1.3, "RPBE": 1.23, "BEEF-vdW": 1.33, "r²SCAN+rVV10": 1.48, "range": "0.25 eV, 19% of their mean size", "signs": "agree"}, "in_rev-vdW-DF2": {"move_off_the_site_Å": 0.08, "height_over_the_clean_face's_outermost_atoms_Å": -4.32, "nearest_neighbours_Å": {"Ir": [2.58, 2.58, 2.63, 2.63, 2.63, 2.63, 2.68, 2.68], "Al": [3.0, 3.0, 3.05, 3.05, 3.09, 3.09]}, "bader_charge_e": 1.54, "largest_move_of_a_film_atom_Å": 0.16, "it_and_its_neighbours_Å": "Ta 0.00 0.00 -4.32; Ir -1.25 0.88 -2.23; Ir 1.25 -0.88 -2.23; Ir 2.48 0.88 -4.39; Ir 0.00 2.63 -4.39; Ir 0.00 -2.63 -4.39; Ir -2.48 -0.88 -4.39; Ir 1.24 -0.87 -6.53; Ir -1.24 0.87 -6.53; Al 2.45 -1.73 -4.35; Al -2.45 1.73 -4.35; Al -1.24 -1.75 -2.15; Al 1.24 1.75 -2.15; Al 1.24 1.75 -6.55; Al -1.24 -1.75 -6.55"}}], "run_times": ["rev-vdW-DF2 single points on a crystal at several volumes in VASP, 3 runs (1 to 2 atoms): 364 to 398 s each on 16 vCPUs (AMD EPYC).", "RPBE single points on a crystal at several volumes in VASP, 3 runs (1 to 2 atoms): 19 to 25 s each on 16 vCPUs (AMD EPYC).", "BEEF-vdW single points on a crystal at several volumes in VASP, 3 runs (1 to 2 atoms): 347 to 438 s each on 16 vCPUs (AMD EPYC).", "r²SCAN+rVV10 single points on a crystal at several volumes in VASP, 3 runs (1 to 2 atoms): 97 to 107 s each on 16 vCPUs (AMD EPYC).", "a search with the learned potential PET-MAD, 4 runs (48 atoms): 35 to 61 s each on 16 vCPUs (AMD EPYC, Intel Xeon).", "rev-vdW-DF2 relaxation of a slab in VASP, with the learned potential PET-MAD choosing the steps, 5 runs (48 atoms): 266 to 588 s each on 16 vCPUs (AMD EPYC, Intel Xeon).", "rev-vdW-DF2 single point on a slab in VASP, with Bader's charges by critic2, 4 runs (48 atoms): 280 to 379 s each on 16 vCPUs (AMD EPYC).", "RPBE, BEEF-vdW and r²SCAN+rVV10 single points on a slab in VASP, 4 runs (48 atoms): 879 to 1,588 s each on 16 vCPUs (AMD EPYC, Intel Xeon).", "rev-vdW-DF2 test for spin in VASP, 4 runs (48 atoms): 573 to 1,642 s each on 16 vCPUs (AMD EPYC)."]}